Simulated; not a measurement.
{"formula": "GaSn4Se6", "space_group": "Cc", "property": "electric field gradients and quadrupole couplings", "method": {"name": "r²SCAN+rVV10", "program": "dft", "known_error": "In our tests on 74 crystals, 83 quadrupole couplings of various elements lay typically 10% from the measured ones, and within 25% four times in five, though small ones can be far off."}, "notes": ["The gradients are for atoms at rest. Vzz is the tensor's principal value of largest size. A coupling is the size of eQVzz/h, for the isotope's tabulated quadrupole moment Q (Stone, IAEA, INDC(NDS)-0833, 2021). A site's number counts its element's sites in the structure's order.", "Spin–orbit coupling is left out, which can move the gradients at and beside Sn. In our tests it moved some heavy elements' by next to nothing, and Bi's in Bi₂Se₃ by over half."], "caution": "Some of these results are doubtful; see the notes after them.", "structure": {"cell": {"a": 15.16, "b": 7.566, "c": 12.797, "beta": 117.72}, "sites": [["Ga", "4a", 0, 0.2002, 0], ["Sn", "4a", 0.033, 0.3531, 0.6066], ["Sn", "4a", 0.225, 0.4999, 0.9361], ["Sn", "4a", 0.2604, 0.0994, 0.2164], ["Sn", "4a", 0.4069, 0.2993, 0.7408], ["Se", "4a", 0.0361, 0.4568, 0.9129], ["Se", "4a", 0.0442, 0.0803, 0.4571], ["Se", "4a", 0.0906, 0.2393, 0.2079], ["Se", "4a", 0.2286, 0.276, 0.7799], ["Se", "4a", 0.3336, 0.1999, 0.4465], ["Se", "4a", 0.3595, 0.3701, 0.1435]], "relaxed_in": "r²SCAN+rVV10", "starting_structure": "a calculated one from the Alexandria database"}, "values": {"sites": {"Ga": {"Vzz_1e21_V_per_m2": 4.14, "asymmetry": 0.68, "Vzz_axis": "at 89° to its shortest bond (to Se)", "isotope": "69Ga", "quadrupole_coupling_size_MHz": 17.1, "highest_NQR_line_MHz": 9.2}, "Sn1": {"Vzz_1e21_V_per_m2": 6.02, "asymmetry": 0.74}, "Sn2": {"Vzz_1e21_V_per_m2": -3.47, "asymmetry": 0.98}, "Sn3": {"Vzz_1e21_V_per_m2": -10.7, "asymmetry": 0.5}, "Sn4": {"Vzz_1e21_V_per_m2": -9.7, "asymmetry": 0.78}, "Se1": {"Vzz_1e21_V_per_m2": 17.2, "asymmetry": 0.49}, "Se2": {"Vzz_1e21_V_per_m2": -16.0, "asymmetry": 0.68}, "Se3": {"Vzz_1e21_V_per_m2": -17.8, "asymmetry": 0.19}, "Se4": {"Vzz_1e21_V_per_m2": -20.6, "asymmetry": 0.85}, "Se5": {"Vzz_1e21_V_per_m2": -15.4, "asymmetry": 0.73}, "Se6": {"Vzz_1e21_V_per_m2": -14.3, "asymmetry": 0.54}}}, "ground_state": {"method": "r²SCAN+rVV10", "program": "dft", "energy_above_hull_meV_per_atom": 109, "magnetic_order": "none"}, "notes_on_the_results": {"notes": ["By Löwdin's projections, Ga's p orbital along the axis of Vzz holds 0.57 electrons, and the two across it 0.61 each on average. These counts move charge from anions to cations, so they compare only between sites with like neighbours, and to about 0.03 electron. In our tests an imbalance of under 0.2 electron followed the gradient poorly.", "At Sn1, Sn2, Sn3, Sn4, Se1, Se2, Se3, Se4, Se5 and Se6, a coarser mesh of k-points may change the gradient by up to a quarter, or by 0.04 × 10²¹ V/m² where it is small.", "Where the asymmetry is near 1, Vzz's sign and axis say little.", "The remaining notes are on the crystal's structure and ground state.", "The ground state's Fermi level lies about 0.6 eV below a gap of about 0.4 eV, with 2 holes between them for every 22 atoms."]}, "run_times": {"this_property": ["r²SCAN+rVV10 single point with electric field gradients, 2 runs (22 atoms): 65 s (160 k-points) and 2.2 min (324 k-points) on 16 vCPUs (AMD EPYC).", "r²SCAN+rVV10 single point (22 atoms, 160 k-points): 2.1 min on 16 vCPUs (AMD EPYC).", "Together these used 86 vCPU-minutes."]}}